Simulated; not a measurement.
{"title": "GeH₄(g) → GeH₃* + H*, at the two atoms of one dimer (bare Ge and bare Ga) on Ge(001)-2×1", "sort": "dissociative adsorption", "process": "epitaxy on Ge from the vapour, or its doping, pretreatment or contamination", "equation": "GeH₄(g) → GeH₃* + H*", "surface": "Ge(001)-2×1: rows of dimers, eight to a cell. It is clean. The site is the two atoms of one dimer (Ge and Ga), which are bare. In the equation, * marks a group on the surface.", "molecules": ["germane"], "series": [{"series": "dissociative adsorption, as the site's atoms change (reaction: GeH₄(g) → GeH₃* + H*; crystal: Ge; face: (001)-2×1; cover of the other sites: none; site: the two atoms of one dimer)", "what_changes": "the site's atoms", "here": "at the two atoms of one dimer (bare Ge and bare Ga)"}, {"series": "dissociative adsorption, as the reaction changes (crystal: Ge; face: (001)-2×1; cover of the other sites: none; at the two atoms of one dimer (bare Ge and bare Ga))", "what_changes": "the reaction", "here": "GeH₄(g) → GeH₃* + H*"}], "method": {"slab": "The slab has 7 atomic layers, and was built at the bulk's r²SCAN+rVV10 lattice constants. Its lowest two layers are held, as is the underside's ending of H. The top's reconstruction and cover were chosen, and weren't tested against others. For this record DFT relaxed all but the 64 held atoms of the slab's 144 (GaGe₁₁₁H₃₂), in a periodic cell of 16.00 by 16.00 Å at 90° (2.56 nm²) that is 25 Å high.", "dft": "Plane-wave PAW DFT in our DFT code, with a cutoff of 510 eV (around which the plane waves fade out), the single k-point (0.25, 0.25), Gaussian smearing of 0.02 eV and a dipole correction. Each gas is one molecule in a box, at the same cutoff. Structures were converged on r²SCAN+rVV10's own forces, to 0.03 eV/Å unless a doubt says otherwise, by our optimiser, in which a learned potential only chooses the next point. Each energy is then a single point with a search for lower electronic states, magnetic ones included. The values in HSE06-D3(BJ), rev-vdW-DF2 and RPBE are such single points on r²SCAN+rVV10's structures, and not those methods' own minima or saddles. RPBE has no dispersion term, so can put a state that dispersion binds, as it does a large adsorbed molecule, far too high.", "search": "Paths were searched with the potential PET-MAD (PET-MAD-S 1.6, learned from r²SCAN without spin), with D3(BJ) added. From 2 choices of reacting atoms it relaxed 329 poses with the bonds half made, tried to climb from 48 of them to saddles, and drove the bonds from 30 other starts, and found 38 paths, repeats included. The choices were of these sorts: GeH₃ goes to the Ge atom and H to the Ga atom; GeH₃ goes to the Ga atom and H to the Ge atom. Some of those tries were on this slab with its other bare atoms of group IV capped by H, since the potential can let them catch the fragments. A saddle from there was only a first guess on the bare slab. 3 of the lowest paths were then tried in DFT. The record gives one that runs downhill from the gas if there is one, and otherwise the lowest, preferring those without side reactions. Each saddle has a negative curvature in DFT, and was followed down on both sides. A lower path, or another reaction altogether, may exist. Any barrier between the gas and the path's start wasn't searched for in DFT.", "zero_point_terms": "They are harmonic, from the vibrations of 11 atoms at and around the reacting bonds, with all the others held. Each is for r²SCAN+rVV10's own states, and needn't suit a method whose value is between others.", "warnings": "The optimiser's points go through the program's interface for dynamics, which can warn of a trajectory's energy whenever the search jumps to an unrelated structure. A real change of electronic state at a given structure shows against its single point, and is then listed as a doubt."}, "known_errors": ["This sort of step missed our check against measurements. Against 3 measured activation energies of hydrides' and HCl's sticking on Si(001) and Ge(001), with zero-point terms added and the lowest of our mechanisms for each, r²SCAN+rVV10 was off by 0.33 eV on average (98% of their mean size), and too low in each. On the same structures the error was 0.26 eV (77%) in HSE06-D3(BJ), 0.21 eV (62%) in rev-vdW-DF2, 0.19 eV (57%) in RPBE. An apparent activation energy of sticking is only a rough measure of the saddle's energy from the gas.", "In 94 random steps of this kind, a second search with two to four times the tries found a path more than 0.1 eV lower, or one with no barrier, in 6, where barriers averaged 1.0 eV. Six slower ones hadn't ended, and neither search can find a mechanism that wasn't among its routes.", "On our structures, mostly of non-metals, VASP's single points repeated 133 of r²SCAN+rVV10's barriers to 0.008 eV on average (1% of their mean size), and 159 reaction energies to 0.012 eV (1%). A finer k-mesh moved such values by under 0.01 eV on average (under 1%), and by 0.17 eV at most.", "Energies are electronic ones, extrapolated to no smearing, with no zero-point, thermal or entropy terms and no spin–orbit coupling. They hold for this slab and coverage, and the slab's size wasn't varied for this case."], "doubts": ["Some of these results are doubtful; see the notes after them."], "reacting_bonds": {"site_and_mechanism": "GeH₃ goes to the Ge atom and H to the Ga atom", "bonds_to_form": ["Ge145–Ge11", "H146–Ga12"], "bonds_to_break": ["Ge145–H146"]}, "outcome": "One saddle was found on the path.", "values": [{"quantity": "barrier", "definition": "The energy of the saddle less that of the adsorbed complex. The path itself starts 0.07 eV above the latter, and no barrier between those two was calculated.", "eV": {"r²SCAN+rVV10": 0.82, "HSE06-D3(BJ)": 0.88, "rev-vdW-DF2": 0.86, "RPBE": 0.8}, "agreement": "The slab's 3 methods with dispersion span 0.06 eV, or 7% of r²SCAN+rVV10's value.", "zero_point_term_to_add_eV": {"r²SCAN+rVV10": -0.04}}, {"quantity": "saddle's energy from the gas", "definition": "The energy of the saddle less that of the reactants apart. It's negative where the saddle lies below the gas's level.", "eV": {"r²SCAN+rVV10": 0.44, "HSE06-D3(BJ)": 0.41, "rev-vdW-DF2": 0.55, "RPBE": 0.92}, "agreement": "The slab's 3 methods with dispersion agree on the sign, and span 0.14 eV, or 32% of r²SCAN+rVV10's value. RPBE, without dispersion, has the same sign as r²SCAN+rVV10.", "zero_point_term_to_add_eV": {"r²SCAN+rVV10": -0.03}}, {"quantity": "reverse barrier", "definition": "The energy of the saddle less that of the path's end.", "eV": {"r²SCAN+rVV10": 1.56, "HSE06-D3(BJ)": 1.61, "rev-vdW-DF2": 1.4, "RPBE": 1.41}, "agreement": "The slab's 3 methods with dispersion span 0.21 eV, or 13% of r²SCAN+rVV10's value.", "zero_point_term_to_add_eV": {"r²SCAN+rVV10": -0.04}}, {"quantity": "largest rise", "definition": "Each method's own largest rise from one state to a later one, between the reactants and the products, among the states that it calculated. In r²SCAN+rVV10 it's from the adsorbed complex to the saddle.", "eV": {"r²SCAN+rVV10": 0.82, "HSE06-D3(BJ)": 0.88, "rev-vdW-DF2": 0.86, "RPBE": 0.92}, "agreement": "The slab's 3 methods with dispersion span 0.06 eV, or 7% of r²SCAN+rVV10's value.", "zero_point_term_to_add_eV": {"r²SCAN+rVV10": -0.04}}, {"quantity": "adsorption energy", "definition": "The energy of the adsorbed complex less that of the reactants apart. It's negative where the gas binds, before it reacts. Only places near the reacting sites were searched.", "eV": {"r²SCAN+rVV10": -0.37, "HSE06-D3(BJ)": -0.47, "rev-vdW-DF2": -0.31, "RPBE": 0.12}, "agreement": "The slab's 3 methods with dispersion agree on the sign, and span 0.16 eV, or 43% of r²SCAN+rVV10's value. RPBE, without dispersion, has the opposite sign to r²SCAN+rVV10.", "zero_point_term_to_add_eV": {"r²SCAN+rVV10": 0.01}}, {"quantity": "reaction energy", "definition": "The energy of the path's end less that of the reactants apart. It's negative where the step releases energy. The product is the minimum in which this path ends, and may not be the lowest.", "eV": {"r²SCAN+rVV10": -1.12, "HSE06-D3(BJ)": -1.21, "rev-vdW-DF2": -0.86, "RPBE": -0.48}, "agreement": "The slab's 3 methods with dispersion agree on the sign, and span 0.35 eV, or 31% of r²SCAN+rVV10's value. RPBE, without dispersion, has the same sign as r²SCAN+rVV10.", "zero_point_term_to_add_eV": {"r²SCAN+rVV10": 0.01}}], "rate_constants": {"about": "log₁₀ of rates in s⁻¹ over one saddle at one site, by harmonic transition-state theory. Each takes its method's energies, and r²SCAN+rVV10's quantum vibrations of the atoms that the zero-point terms cover, with those under 50 cm⁻¹ raised to that. The spread is that of the methods with dispersion. It isn't the whole error, since tunnelling, other paths, anharmonic motion and the other atoms' entropy are left out. None is given where a barrier is too low for the theory, or from a molecule that the method binds by under 3kT. They haven't been checked against measurements, and aren't rates of growth or etching.", "tables": [{"of": "From the gas over the saddle. It's for a free site and an ideal gas at 1 Torr, and holds while adsorbed molecules mostly desorb again. None is given where they would mostly fill the site.", "rates": [{"celsius": 300, "log10_per_second": {"r²SCAN+rVV10": -1.0, "HSE06-D3(BJ)": -0.6, "rev-vdW-DF2": -1.9, "RPBE": -5.2}, "spread_in_decades": 1.3}, {"celsius": 400, "log10_per_second": {"r²SCAN+rVV10": -0.3, "HSE06-D3(BJ)": 0.0, "rev-vdW-DF2": -1.1, "RPBE": -3.9}, "spread_in_decades": 1.1}, {"celsius": 500, "log10_per_second": {"r²SCAN+rVV10": 0.2, "HSE06-D3(BJ)": 0.4, "rev-vdW-DF2": -0.5, "RPBE": -3.0}, "spread_in_decades": 0.9}]}, {"of": "From the adsorbed complex over the saddle. The molecule can desorb instead, so this doesn't rank gases by how readily they react.", "rates": [{"celsius": 300, "log10_per_second": {"r²SCAN+rVV10": 5.1, "HSE06-D3(BJ)": 4.6, "rev-vdW-DF2": 4.7, "RPBE": null}, "spread_in_decades": 0.5}, {"celsius": 400, "log10_per_second": {"r²SCAN+rVV10": 6.1, "HSE06-D3(BJ)": 5.7, "rev-vdW-DF2": 5.8, "RPBE": null}, "spread_in_decades": 0.4}, {"celsius": 500, "log10_per_second": {"r²SCAN+rVV10": 6.9, "HSE06-D3(BJ)": 6.5, "rev-vdW-DF2": 6.6, "RPBE": null}, "spread_in_decades": 0.4}]}, {"of": "Backwards from the path's end over the saddle.", "rates": [{"celsius": 300, "log10_per_second": {"r²SCAN+rVV10": -0.7, "HSE06-D3(BJ)": -1.1, "rev-vdW-DF2": 0.7, "RPBE": 0.7}, "spread_in_decades": 1.8}, {"celsius": 400, "log10_per_second": {"r²SCAN+rVV10": 1.3, "HSE06-D3(BJ)": 1.0, "rev-vdW-DF2": 2.5, "RPBE": 2.5}, "spread_in_decades": 1.5}, {"celsius": 500, "log10_per_second": {"r²SCAN+rVV10": 2.8, "HSE06-D3(BJ)": 2.5, "rev-vdW-DF2": 3.8, "RPBE": 3.8}, "spread_in_decades": 1.3}]}]}, "notes": ["HSE06-D3(BJ)'s values are less sure, since the program warned of the adsorbed complex (dispersion reference change)."], "states": {"about": "All of these are r²SCAN+rVV10's, unless a key names another method. An atom's number is its place in the cell, and a bonded neighbour is any atom within about 1.3 times the sum of the covalent radii, which at a saddle can be a mere contact. Energies count from the surface before the step, with any arriving gas far away. An imaginary wavenumber is from DFT's curvature along a direction that the optimiser's model gave, so its size is a lower limit. Stiff vibrations are the harmonic ones above 1300 cm⁻¹, of the atoms around the reacting bonds alone. Bader's charges are left out where their basins were doubtful, and on a slab with covalent bonds between like atoms, where their signs can mislead. Löwdin's are on another scale, and are too positive by the electrons that their orbitals miss, as their mean shows. Atoms' moments are Hirshfeld's. A slab's gap and edges are those of the whole thin slab at its k-points, surface states and underside included, so they aren't the material's own. Those points omit Γ, so they can overstate even the slab's gap, and serve only to compare states. Where a molecule has no bound empty level, its LUMO is a state of its box. The dipole is the whole cell's, and is positive where its positive end is on top.", "in_order": [{"state": "the surface before the step", "is": "a minimum", "bonded_neighbours_Å": {"Ge11": "Ga12 2.46, Ge27 2.47, Ge23 2.47", "Ga12": "Ge28 2.43, Ge24 2.43, Ge11 2.46"}, "loewdin_charges_e": {"Ge11": -0.01, "Ga12": 0.13, "mean of all atoms": 0.03}, "moments_muB": {"cell": 1.0, "Ge11": 0.51}, "gap_eV": {"r²SCAN+rVV10": 0.59, "HSE06-D3(BJ)": 0.91}, "band_edges_from_the_vacuum_eV": {"r²SCAN+rVV10": {"highest_filled": -4.95, "lowest_empty": -4.36}, "HSE06-D3(BJ)": {"highest_filled": -5.02, "lowest_empty": -4.11}}, "dipole_e_Å": -0.05}, {"state": "the arriving gas", "is": "a molecule of GeH₄", "lengths_Å": {"Ge145–H146": 1.52}, "stiff_vibrations_per_cm": [2165, 2175, 2176, 2176], "bonded_neighbours_Å": {"Ge145": "H146 1.52, H149 1.52, H148 1.52, H147 1.52", "H146": "Ge145 1.52"}, "loewdin_charges_e": {"Ge145": 0.39, "H146": -0.04, "mean of all atoms": 0.04}, "homo_lumo_gap_eV": {"r²SCAN+rVV10": 8.5, "HSE06-D3(BJ)": 8.66}}, {"state": "the adsorbed complex", "is": "a minimum off the path, the lowest that was found with the gas whole, which may lie at another site", "energy_eV": -0.37, "lengths_Å": {"Ge145–H146": 1.52, "H147–Ge9": 2.0, "Ge145–Ge9": 3.28}, "stiff_vibrations_per_cm": [1831, 2149, 2174, 2189], "bonded_neighbours_Å": {"Ge9": "Ge25 2.46, Ge21 2.46, Ge10 2.57", "Ge145": "H148 1.52, H146 1.52, H149 1.52, H147 1.57", "H146": "Ge145 1.52", "H147": "Ge145 1.57"}, "loewdin_charges_e": {"Ge9": 0.18, "Ge145": 0.47, "H146": -0.01, "H147": -0.05, "mean of all atoms": 0.03}, "moments_muB": {"cell": 1.0, "Ge11": 0.51}, "gap_eV": {"r²SCAN+rVV10": 0.62, "HSE06-D3(BJ)": 0.93}, "dipole_e_Å": 0.19}, {"state": "the path's start", "is": "a minimum", "energy_eV": -0.3, "lengths_Å": {"Ge145–Ge11": 3.98, "H146–Ga12": 2.05, "Ge145–H146": 1.56}}, {"state": "the saddle", "is": "a saddle", "energy_eV": 0.44, "lengths_Å": {"Ge145–Ge11": 2.89, "H146–Ga12": 1.65, "Ge145–H146": 1.88}, "angles_deg": {"H146–Ge145–Ge11": 83, "Ge145–H146–Ga12": 111}, "imaginary_wavenumber_per_cm": 382, "stiff_vibrations_per_cm": [1598, 2015, 2086, 2162], "bonded_neighbours_Å": {"Ge11": "Ge23 2.44, Ge27 2.44, Ge145 2.89, Ga12 2.50", "Ga12": "H146 1.65, Ge24 2.44, Ge28 2.45, Ge11 2.50, Ge145 2.92", "Ge145": "H147 1.52, H149 1.53, H148 1.54, H146 1.88, Ge11 2.89, Ga12 2.92", "H146": "Ga12 1.65, Ge145 1.88"}, "loewdin_charges_e": {"Ge11": -0.02, "Ga12": 0.02, "Ge145": 0.45, "H146": -0.06, "mean of all atoms": 0.03}, "moments_muB": {"cell": 1.0, "Ge11": 0.36}, "gap_eV": {"r²SCAN+rVV10": 0.42, "HSE06-D3(BJ)": 0.71}, "dipole_e_Å": 0.1}, {"state": "the path's end", "is": "a minimum", "energy_eV": -1.12, "lengths_Å": {"Ge145–Ge11": 2.42, "H146–Ga12": 1.55, "Ge145–H146": 4.39}, "stiff_vibrations_per_cm": [1932, 2085, 2116, 2133], "bonded_neighbours_Å": {"Ge11": "Ge145 2.42, Ge23 2.45, Ge27 2.46, Ga12 2.50", "Ga12": "H146 1.55, Ge28 2.48, Ge24 2.49, Ge11 2.50", "Ge145": "H147 1.53, H149 1.53, H148 1.53, Ge11 2.42", "H146": "Ga12 1.55"}, "loewdin_charges_e": {"Ge11": -0.03, "Ga12": 0.02, "Ge145": 0.28, "H146": -0.08, "mean of all atoms": 0.03}, "moments_muB": {"cell": 1.0, "Ge7": 0.46}, "gap_eV": {"r²SCAN+rVV10": 0.54, "HSE06-D3(BJ)": 0.82}, "dipole_e_Å": -0.14}]}, "structures": {"about": "Positions in Å of the reacting groups and the atoms that hold them, with the vacuum along +z. The slab is periodic in its plane, so two bonded atoms may be printed a cell apart. The minima and saddles are r²SCAN+rVV10's.", "the path's start": "Ge11 8.55 8.00 15.35; Ga12 11.00 8.00 15.09; Ge23 8.07 5.91 14.15; Ge24 11.96 5.98 14.13; Ge27 8.07 10.09 14.14; Ge28 11.96 10.03 14.13; Ge145 11.19 7.86 18.33; H146 11.89 8.03 16.94; H147 10.27 9.05 18.51; H148 10.43 6.54 18.29; H149 12.32 7.84 19.35", "the saddle": "Ge11 8.69 8.00 15.14; Ga12 11.19 8.00 15.24; Ge23 8.08 5.88 14.11; Ge24 11.93 5.97 14.10; Ge27 8.07 10.14 14.12; Ge28 11.92 10.04 14.11; Ge145 9.81 7.84 17.80; H146 11.44 8.00 16.87; H147 9.60 9.31 18.14; H148 8.52 7.00 17.90; H149 10.76 7.18 18.81", "the path's end": "Ge11 8.70 8.04 15.41; Ga12 11.19 8.02 15.59; Ge23 8.07 6.09 14.08; Ge24 11.94 6.15 14.13; Ge27 8.11 10.06 14.14; Ge28 11.91 9.91 14.15; Ge145 7.47 7.90 17.49; H146 11.83 7.98 17.01; H147 7.74 9.12 18.37; H148 5.97 7.81 17.22; H149 7.90 6.64 18.25"}, "notes_on_the_results": {"doubts": ["Another proposed path, which might be lower, came to nothing in DFT. The path has a hump, at which no saddle was found."]}, "run_times": ["relaxations with the learned potential PET-MAD and D3(BJ) (144 atoms): 150 s on 8 vCPUs (AMD EPYC).", "r²SCAN+rVV10 relaxation in our DFT code, with the learned potential PET-MAD choosing the steps (144 atoms): 513 s on 16 vCPUs (AMD EPYC).", "r²SCAN+rVV10 single point in our DFT code, with a search for lower electronic states, 10 runs (144 to 149 atoms): 325 to 621 s each on 16 vCPUs (AMD EPYC, Intel Xeon).", "a run of our DFT code that needed more memory, 11 runs (144 to 149 atoms): 379 to 912 s each on 16 vCPUs (AMD EPYC, Intel Xeon).", "r²SCAN+rVV10 relaxation in our DFT code, with the learned potential PET-MAD choosing the steps, 6 runs (144 to 149 atoms): 369 to 742 s each on 32 vCPUs (AMD EPYC, Intel Xeon).", "search for the step's paths with the learned potential PET-MAD and D3(BJ), 3 runs (149 to 163 atoms): 921 to 4,583 s each on 16 vCPUs (AMD EPYC, Intel Xeon).", "r²SCAN+rVV10 relaxation of a molecule in our DFT code, with the learned potential PET-MAD choosing the steps (5 atoms): 18 s on 8 vCPUs (AMD EPYC).", "r²SCAN+rVV10 single point of a molecule in our DFT code, with a search for lower electronic states (5 atoms): 19 s on 8 vCPUs (AMD EPYC).", "r²SCAN+rVV10 search for saddles and their ends in our DFT code, with the learned potential PET-MAD choosing the steps (149 atoms): 5,574 s on 32 vCPUs (AMD EPYC).", "rev-vdW-DF2 single point of a molecule in our DFT code, with a search for lower electronic states (5 atoms): 11 s on 8 vCPUs (AMD EPYC).", "RPBE single point of a molecule in our DFT code, with a search for lower electronic states (5 atoms): 6 s on 8 vCPUs (AMD EPYC).", "HSE06-D3(BJ) single point of a molecule in our DFT code, with a search for lower electronic states (5 atoms): 16 s on 8 vCPUs (AMD EPYC).", "rev-vdW-DF2 single point in our DFT code, with a search for lower electronic states (144 atoms): 382 s on 16 vCPUs (AMD EPYC).", "RPBE single point in our DFT code, with a search for lower electronic states (144 atoms): 308 s on 16 vCPUs (AMD EPYC).", "HSE06-D3(BJ) single point in our DFT code, with a search for lower electronic states (144 atoms): 40 s on one H100.", "rev-vdW-DF2 single points on 3 structures in our DFT code, with a search for lower electronic states (149 atoms): 979 s on 16 vCPUs (AMD EPYC).", "RPBE single points on 3 structures in our DFT code, with a search for lower electronic states (149 atoms): 1,209 s on 16 vCPUs (AMD EPYC).", "HSE06-D3(BJ) single points on 3 structures in our DFT code, with a search for lower electronic states (149 atoms): 119 s on one H100.", "r²SCAN+rVV10 force constants by finite differences in our DFT code, 4 runs (144 to 149 atoms): 1,102 to 3,313 s each on 32 vCPUs (AMD EPYC, Intel Xeon).", "r²SCAN+rVV10 force constants by finite differences in our DFT code (5 atoms): 53 s on 8 vCPUs (AMD EPYC)."]}